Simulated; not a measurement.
{"formula": "Mn3Ti5O16", "space_group": "Cm", "property": "electric field gradients and quadrupole couplings", "method": {"name": "r²SCAN+U (U = 1.7 eV on Mn and 1.4 eV on Ti)", "program": "dft", "known_error": "In our tests on 74 crystals, none a known magnet or with a U, 83 quadrupole couplings lay typically 10% from the measured ones, but small ones can be far off, and in four salts with nearly degenerate d orbitals Fe's Mössbauer splittings were mostly 1.6 to 3 times too large."}, "notes": ["The gradients are for atoms at rest. Vzz is the tensor's principal value of largest size. A coupling is the size of eQVzz/h, for the isotope's tabulated quadrupole moment Q (Stone, IAEA, INDC(NDS)-0833, 2021). A site's number counts its element's sites in the structure's order.", "The gradients are those of the magnetic state, whose order, uneven filling of the orbitals or slight distortion can give a site a gradient or an asymmetry that the structure's symmetry forbids. Where it makes a site's atoms differ, the largest is given. An NQR line leaves out the hyperfine field of that order, which would split it.", "The remaining notes are on the crystal's structure and ground state.", "In our tests on oxides, the gap in r²SCAN with a U missed measured ones by 0.5 eV on average, and was about as often too wide as too narrow.", "r²SCAN+U can choose the wrong magnetic order, or give one to a crystal that really has none."], "caution": "Some of these results are doubtful; see the notes after them.", "structure": {"cell": {"a": 10.044, "b": 5.808, "c": 8.956, "beta": 91.37}, "sites": [["Mn", "2a", 0, 0, 0], ["Mn", "4b", 0.0871, 0.2544, 0.4991], ["Ti", "2a", 0.3359, 0, 0.4962], ["Ti", "2a", 0.5055, 0, 0.2184], ["Ti", "2a", 0.8454, 0, 0.7156], ["Ti", "4b", 0.251, 0.2527, 0.9958], ["O", "2a", 0.0077, 0, 0.607], ["O", "2a", 0.1642, 0, 0.8951], ["O", "2a", 0.1657, 0, 0.3959], ["O", "2a", 0.3425, 0, 0.1086], ["O", "2a", 0.5119, 0, 0.6078], ["O", "2a", 0.6508, 0, 0.3808], ["O", "2a", 0.6938, 0, 0.8688], ["O", "2a", 0.8421, 0, 0.1095], ["O", "4b", 0.0878, 0.2524, 0.1098], ["O", "4b", 0.2578, 0.2523, 0.6092], ["O", "4b", 0.4139, 0.2863, 0.8747], ["O", "4b", 0.4363, 0.2189, 0.3736]], "relaxed_in": "r²SCAN+U (U = 1.7 eV on Mn and 1.4 eV on Ti)", "starting_structure": "a calculated one from the Alexandria database"}, "values": {"sites": {"Mn1": {"Vzz_1e21_V_per_m2": -0.47, "asymmetry": 0.04, "Vzz_axis": "along a", "isotope": "55Mn", "quadrupole_coupling_size_MHz": 3.78, "highest_NQR_line_MHz": 1.13}, "Mn2": {"Vzz_1e21_V_per_m2": 1.98, "asymmetry": 0.41, "Vzz_axis": "at 87° to its shortest bond (to O)", "isotope": "55Mn", "quadrupole_coupling_size_MHz": 15.8, "highest_NQR_line_MHz": 4.6}, "Ti1": {"Vzz_1e21_V_per_m2": 4.12, "asymmetry": 0.96, "isotope": "49Ti", "quadrupole_coupling_size_MHz": 24.6, "highest_NQR_line_MHz": 4.75}, "Ti2": {"Vzz_1e21_V_per_m2": -1.77, "asymmetry": 0.25, "isotope": "49Ti", "quadrupole_coupling_size_MHz": 10.6, "highest_NQR_line_MHz": 2.26}, "Ti3": {"Vzz_1e21_V_per_m2": -1.91, "asymmetry": 0.39, "isotope": "49Ti", "quadrupole_coupling_size_MHz": 11.4, "highest_NQR_line_MHz": 2.41}, "Ti4": {"Vzz_1e21_V_per_m2": 3.58, "asymmetry": 0.99, "isotope": "49Ti", "quadrupole_coupling_size_MHz": 21.4, "highest_NQR_line_MHz": 4.1}, "O1": {"Vzz_1e21_V_per_m2": -7.6, "asymmetry": 0.23, "isotope": "17O", "quadrupole_coupling_size_MHz": 4.7, "highest_NQR_line_MHz": 1.4}, "O2": {"Vzz_1e21_V_per_m2": 5.15, "asymmetry": 0.0, "isotope": "17O", "quadrupole_coupling_size_MHz": 3.19, "highest_NQR_line_MHz": 0.956}, "O3": {"Vzz_1e21_V_per_m2": -5.73, "asymmetry": 0.67, "isotope": "17O", "quadrupole_coupling_size_MHz": 3.55, "highest_NQR_line_MHz": 0.99}, "O4": {"Vzz_1e21_V_per_m2": -2.59, "asymmetry": 0.43, "isotope": "17O", "quadrupole_coupling_size_MHz": 1.6, "highest_NQR_line_MHz": 0.465}, "O5": {"Vzz_1e21_V_per_m2": -6.8, "asymmetry": 0.45, "isotope": "17O", "quadrupole_coupling_size_MHz": 4.21, "highest_NQR_line_MHz": 1.22}, "O6": {"Vzz_1e21_V_per_m2": -7.52, "asymmetry": 0.45, "isotope": "17O", "quadrupole_coupling_size_MHz": 4.65, "highest_NQR_line_MHz": 1.35}, "O7": {"Vzz_1e21_V_per_m2": -1.57, "asymmetry": 0.55, "isotope": "17O", "quadrupole_coupling_size_MHz": 0.971, "highest_NQR_line_MHz": 0.277}, "O8": {"Vzz_1e21_V_per_m2": 6.1, "asymmetry": 0.37, "isotope": "17O", "quadrupole_coupling_size_MHz": 3.78, "highest_NQR_line_MHz": 1.1}, "O9": {"Vzz_1e21_V_per_m2": 5.2, "asymmetry": 0.83, "isotope": "17O", "quadrupole_coupling_size_MHz": 3.22, "highest_NQR_line_MHz": 0.876}, "O10": {"Vzz_1e21_V_per_m2": 5.17, "asymmetry": 0.87, "isotope": "17O", "quadrupole_coupling_size_MHz": 3.2, "highest_NQR_line_MHz": 0.865}, "O11": {"Vzz_1e21_V_per_m2": 6.93, "asymmetry": 0.31, "isotope": "17O", "quadrupole_coupling_size_MHz": 4.29, "highest_NQR_line_MHz": 1.26}, "O12": {"Vzz_1e21_V_per_m2": 6.84, "asymmetry": 0.34, "isotope": "17O", "quadrupole_coupling_size_MHz": 4.23, "highest_NQR_line_MHz": 1.24}}}, "ground_state": {"method": "r²SCAN+U", "program": "dft", "energy_above_hull_meV_per_atom": 97, "magnetic_order": "antiferromagnetic"}, "notes_on_the_results": {"notes": ["By Löwdin's projections, Mn1's d orbitals hold 4.99 electrons, and dxy + dx²−y² − (dxz + dyz)/2 − dz² is +0.01, with z along the axis of Vzz; Mn2's d orbitals hold 4.97 electrons, and dxy + dx²−y² − (dxz + dyz)/2 − dz² is +0.01, with z along the axis of Vzz. These counts move charge from anions to cations, so they compare only between sites with like neighbours, and to about 0.03 electron. A positive imbalance makes Vzz more positive, but uneven p orbitals, which aren't counted, often outweigh it.", "Where the asymmetry is near 1, Vzz's sign and axis say little."]}, "run_times": {"this_property": ["r²SCAN+U single point with electric field gradients (48 atoms, 96 k-points, spin-polarised): 3.0 min on 16 vCPUs (AMD EPYC).", "r²SCAN+U single point (48 atoms, 96 k-points, spin-polarised): 3.0 min on 16 vCPUs (AMD EPYC).", "Together these used 96 vCPU-minutes."]}}